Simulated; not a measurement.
{"formula": "VGa", "space_group": "P2_1/m", "property": "magnetic ground state among collinear orders", "method": {"name": "r²SCAN", "program": "dft", "known_error": "On metals of V to Ni other than oxides and halides in our tests, it told rightly whether a magnet has a net moment or is an antiferromagnet in 82 of 96, made strong magnets' net moments 14% too large on average, and gave moments to 13 of 22 that have no magnetic order. Its competing phases and elements may have used any of our builds. Put on one zero, their energies agreed within 0.13 meV per atom in nine of ten, but about one magnetic run in fifty ended in another state."}, "notes": ["The moments are spins alone, and a site's is that within a sphere whose radius is about 0.4 of its atom's shortest bond.", "Plain r²SCAN's moments in the antiferromagnetic metals that we tested were about right where the measured ones are large, but 1 to 2 μB too high where those are about 2 μB or less. Plain r²SCAN also gives moments, small or large, to many metals that have no magnetic order.", "r²SCAN's large moments on V made several metals' volumes over 5% too large in our tests."], "caution": "Some of these results are doubtful; see the notes after them.", "structure": {"cell": {"a": 2.731, "b": 4.441, "c": 4.759, "beta": 93.86}, "sites": [["V", "2e", 0.0808, 0.25, 0.3492], ["Ga", "2e", 0.5067, 0.25, 0.8374]], "relaxed_in": "r²SCAN", "starting_structure": "a calculated one from the Alexandria database"}, "values": {"magnetic_order": "antiferromagnetic", "kind_of_order_is_decided_in_this_method": true, "net_moment_μB_per_formula_unit": 0.0, "site_moments_μB": {"V": [1.69, -1.69]}, "list_of_orders": [{"order": "the ground state's order (spins opposed in all of the V–V pairs at 2.70 Å, all at 2.73 Å and all at 4.00 Å)", "energy_meV_per_magnetic_atom": -177}, {"order": "spins opposed in all of the V–V pairs at 2.70 Å, all at 2.73 Å and none at 4.00 Å", "energy_meV_per_magnetic_atom": -71}, {"order": "spins opposed in all of the V–V pairs at 2.70 Å, none at 2.73 Å and none at 4.00 Å (0.8 μB on V)", "energy_meV_per_magnetic_atom": -20}, {"order": "no moments", "energy_meV_per_magnetic_atom": 0}]}, "ground_state": {"method": "r²SCAN", "program": "dft", "energy_above_hull_meV_per_atom": 0}, "notes_on_the_results": {"notes": ["By their coarse meshes of k-points, the list's energies can be several meV off.", "Spins are opposed in all of the V–V pairs at 2.70 Å and in all at 2.73 Å. The spins form alternating (1 0 −2) layers, 1.9 Å apart.", "This is the lowest state found from 21 collinear starts. The list's distances and energies, per V, are from rougher runs with fewer k-points, on one structure close to the final one. With the two compared states relaxed and with the full k-points, this state lies 120 meV per V below the state without moments."]}}